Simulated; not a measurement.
{"formula": "Sr2IrIn", "space_group": "Amm2", "property": "Mössbauer parameters", "of": {"nucleus": "193Ir"}, "method": {"name": "r²SCAN", "program": "dft", "known_error": "These runs use's own PAW data, which differ from the ground state's."}, "notes": ["Spin–orbit coupling is left out, which can move the gradients at and beside Ir and In. In our tests it moved some heavy elements' by next to nothing, and Bi's in Bi₂Se₃ by over half.", "Where the asymmetry is near 1, the signs and Vzz's axis say little."], "structure": {"cell": {"a": 4.532, "b": 4.672, "c": 11.584}, "sites": [["Sr", "2a", 0, 0, 0], ["Sr", "2b", 0.5, 0, 0.2844], ["Ir", "2a", 0, 0, 0.703], ["In", "2b", 0.5, 0, 0.5851]], "relaxed_in": "r²SCAN", "starting_structure": "a calculated one from the Alexandria database"}, "values": {"sites": {"Ir": {"isomer_shift_mm_per_s": 0.95, "quadrupole_splitting_mm_per_s": 2.15, "Vzz_1e21_V_per_m2": 12.4, "asymmetry": 0.89, "Vzz_axis": "along b"}}}, "ground_state": {"method": "r²SCAN", "program": "dft", "energy_above_hull_meV_per_atom": 132, "magnetic_order": "none"}, "notes_on_the_results": {"notes": ["The parameters are for atoms at rest. Velocities are for the γ ray of 73 keV. The splitting has the sign of eQVzz, for the ground level's tabulated quadrupole moment Q of +751 mb (Stone, IAEA, INDC(NDS)-0833, 2021).", "By Löwdin's projections in the DFT code, Ir's d orbitals hold 8.32 electrons, and dxy + dx²−y² − (dxz + dyz)/2 − dz² is −0.12, with z along the axis of Vzz. These counts move charge from anions to cations, so they compare only between sites with like neighbours, and to about 0.03 electron. A positive imbalance makes Vzz more positive, but uneven p orbitals, which aren't counted, often outweigh it.", "The isomer shift is against Ir metal, from the density at the nucleus by a straight line that is fitted to the measured shifts of 7 sites. So few sites make the known error itself unsure, and five of them are complex ions, which we calculated in salts of our own choice."]}, "run_times": {"this_property": ["r²SCAN single point with electric field gradients (4 atoms, 8,400 k-points): 3.5 min on 4 vCPUs (Intel Xeon).", "r²SCAN single point with electric field gradients on a coarser k-mesh as a check (4 atoms, 3,240 k-points): 64 s on 4 vCPUs (Intel Xeon).", "r²SCAN single point (4 atoms, 1,600 k-points): 34 s on 4 vCPUs (AMD EPYC).", "Together these used 21 vCPU-minutes."]}}